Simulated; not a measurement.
{"formula": "Ca6Pd2Sn", "space_group": "Immm", "property": "plasma frequency and Fermi velocity", "method": {"name": "r²SCAN", "program": "The DFT code and BoltzTraP2 26.3.1", "known_error": "In our tests on 28 metals, its plasma frequencies missed the measured ones by 13% in the median and were mostly too high, most of all in the magnets Fe and FeSn, at 1.7 and 2.6 times the measured."}, "notes": ["BoltzTraP2 interpolated the bands from 1245 irreducible k-points. The sums over the Fermi surface are at 300 K, without spin–orbit coupling. The plasma frequency is Drude's, unscreened. All electrons are taken to have one mean free path λ, which isn't calculated. Correlations that make electrons heavier are left out."], "values": {"plasma_frequency_eV": 2.12, "rms_fermi_velocity_1e5_m_per_s": 3.49, "resistivity_times_mean_free_path_1e-16_ohm_m2": 42.9, "lowest_plasma_frequency_eV": 1.57, "highest_plasma_frequency_eV": 2.89, "resistivity_times_mean_free_path_along_best_axis_1e-16_ohm_m2": 27.1, "resistivity_times_mean_free_path_along_worst_axis_1e-16_ohm_m2": 64.4}, "structure": {"cell": {"a": 9.688, "b": 9.923, "c": 10.842}, "sites": [["Ca", "8l", 0, 0.3012, 0.2401], ["Ca", "8m", 0.1912, 0, 0.167], ["Ca", "8n", 0.2877, 0.3203, 0], ["Pd", "4g", 0, 0.1575, 0], ["Pd", "4i", 0, 0, 0.3726], ["Sn", "2b", 0, 0.5, 0.5], ["Sn", "2d", 0.5, 0, 0.5]], "relaxed_in": "r²SCAN", "starting_structure": "a calculated one from the Alexandria database"}, "ground_state": {"method": "r²SCAN", "program": "dft", "energy_above_hull_meV_per_atom": 44, "magnetic_order": "none"}, "notes_on_the_results": {"notes": ["The plasma frequency is 2.89 eV along b, 1.64 along a and 1.57 along c, with a root mean square of 2.12. On their own k-mesh, these sums have 0.41 states per eV and atom at the Fermi level.", "The resistivity times λ is 27.1 × 10⁻¹⁶ Ω m² along b, 56.9 along a and 64.4 along c, with a harmonic mean of 42.9."]}, "run_times": {"this_property": ["r²SCAN single point with band energies, 10 runs (18 atoms, 96 k-points): from 16 s (bands at 38 k-points) to 74 s (bands at 623 k-points) on 16 vCPUs, summing to 7.7 min.", "BoltzTraP2, band interpolation and Boltzmann transport, 5 runs (18 atoms, 9 bands): from 3 s (38 irreducible k-points) to 10 s (1,245 irreducible k-points) on 4 vCPUs (AMD EPYC), summing to 24 s.", "Together these used 2.1 vCPU-hours."]}}